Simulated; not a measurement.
{"formula": "Cs2SO4", "space_group": "Pnma", "property": "formation and cohesive energy", "units": {"formation energy": "eV per atom", "cohesive energy": "eV per atom"}, "notes": ["The measured volume is a single paper's, mostly at room temperature, and other papers' can differ from it by 1 or 2%.", "These energies are for 0 K, without zero-point motion, and without spin–orbit coupling unless their method names it.", "The starting structure is a measured one from the Crystallography Open Database, with 28 atoms in the primitive cell.", "A method without structure_from relaxed the crystal itself. Its time sums all of its runs on this crystal, with any search of magnetic orders. A method with structure_from starts from that ground state, whose runs its time leaves out, and so does one with relaxed_again_from, which then relaxes the crystal by its own method. Runs on elements and free atoms, which many crystals share, are mostly left out too. Machines differ, so like runs' times can differ severalfold. K-points are counted before symmetry."], "calculated": {"learned potentials": [{"method": "MACE-MPA-0 (a learned potential that was trained on PBE), at its own relaxed structure and not DFT's", "program": "UPET 0.3.1; MACE 0.3.16; ASE 3.30", "values": {"formation energy": -1.819}, "vCPU_hours": 0.59, "longest_run": "The learned potentials MACE-MPA-0, PET-MAD, PET-OMat and PET-OMATPES, relaxation in each (32 atoms): 1.9 min on 4 vCPUs (AMD EPYC)", "time_is_shared_with": ["PET-MAD", "PET-OMATPES", "PET-OMat"]}, {"method": "PET-MAD (a learned potential that was trained on r²SCAN), at its own relaxed structure and not DFT's", "program": "UPET 0.3.1; MACE 0.3.16; ASE 3.30", "values": {"formation energy": -2.052}, "vCPU_hours": 0.59, "longest_run": "The learned potentials MACE-MPA-0, PET-MAD, PET-OMat and PET-OMATPES, relaxation in each (32 atoms): 1.9 min on 4 vCPUs (AMD EPYC)", "time_is_shared_with": ["PET-OMATPES", "PET-OMat", "MACE-MPA-0"]}, {"method": "PET-OMat (a learned potential that was trained on PBE), at its own relaxed structure and not DFT's", "program": "UPET 0.3.1; MACE 0.3.16; ASE 3.30", "values": {"formation energy": -1.875}, "vCPU_hours": 0.59, "longest_run": "The learned potentials MACE-MPA-0, PET-MAD, PET-OMat and PET-OMATPES, relaxation in each (32 atoms): 1.9 min on 4 vCPUs (AMD EPYC)", "time_is_shared_with": ["PET-MAD", "PET-OMATPES", "MACE-MPA-0"]}, {"method": "PET-OMATPES (a learned potential that was trained on r²SCAN), at its own relaxed structure and not DFT's", "program": "UPET 0.3.1; MACE 0.3.16; ASE 3.30", "values": {"formation energy": -2.034}, "vCPU_hours": 0.59, "longest_run": "The learned potentials MACE-MPA-0, PET-MAD, PET-OMat and PET-OMATPES, relaxation in each (32 atoms): 1.9 min on 4 vCPUs (AMD EPYC)", "time_is_shared_with": ["PET-MAD", "PET-OMat", "MACE-MPA-0"]}], "the local density approximation": [{"method": "LDA", "program": "our DFT code", "notes": ["Its PAW files were made for PBE, and in tests two programs' LDA formation energies typically differed by 0.01 eV per atom, and by 0.02 in oxides."], "values": {"formation energy": -2.198}, "volume_above_measured_percent": -8.4, "vCPU_hours": 0.3, "longest_run": "Our DFT code, LDA single point (28 atoms, 24 k-points, spin-polarised): 47 s on 4 vCPUs (AMD EPYC)"}], "GGAs": [{"method": "BLYP", "program": "our DFT code", "values": {"formation energy": -1.805}, "volume_above_measured_percent": 12.5, "vCPU_hours": 0.4, "longest_run": "Our DFT code, BLYP single point (28 atoms, 24 k-points, spin-polarised): 57 s on 4 vCPUs (AMD EPYC)"}, {"method": "PBE", "program": "VASP 6.6.1", "values": {"formation energy": -1.861}, "volume_above_measured_percent": 6.8}, {"method": "PBE", "program": "our DFT code", "values": {"formation energy": -1.859}, "volume_above_measured_percent": 6.7, "vCPU_hours": 0.29, "longest_run": "Our DFT code, PBE single point (28 atoms, 24 k-points, spin-polarised): 61 s on 4 vCPUs (AMD EPYC)"}, {"method": "PBEsol", "program": "our DFT code", "values": {"formation energy": -1.966}, "volume_above_measured_percent": -1.5, "vCPU_hours": 0.3, "longest_run": "Our DFT code, PBEsol single point (28 atoms, 24 k-points, spin-polarised): 53 s on 4 vCPUs (AMD EPYC)"}, {"method": "PBEsol", "program": "VASP 6.6.1", "values": {"formation energy": -1.965}, "volume_above_measured_percent": -1.4}, {"method": "revPBE", "program": "our DFT code", "values": {"formation energy": -1.725}, "volume_above_measured_percent": 17.3, "vCPU_hours": 0.83, "longest_run": "Our DFT code, revPBE relaxation (28 atoms, 24 k-points, 15 steps): 2.3 min on 16 vCPUs (Intel Xeon)"}, {"method": "RPBE", "program": "our DFT code", "values": {"formation energy": -1.719}, "volume_above_measured_percent": 19.4, "vCPU_hours": 0.5, "longest_run": "Our DFT code, RPBE relaxation (28 atoms, 24 k-points, 12 steps): 60 s on 16 vCPUs (AMD EPYC)"}], "GGAs with dispersion forces": [{"method": "BEEF-vdW", "program": "VASP 6.6.1", "values": {"formation energy": -1.895}, "volume_above_measured_percent": 9.8}, {"method": "optB86b-vdW", "program": "VASP 6.6.1", "values": {"formation energy": -2.014}, "volume_above_measured_percent": -1.3}, {"method": "optB88-vdW", "program": "VASP 6.6.1", "values": {"formation energy": -2.031}, "volume_above_measured_percent": -0.8}, {"method": "PBE+D3", "program": "our DFT code", "values": {"formation energy": -1.95}, "volume_above_measured_percent": 1.9, "vCPU_hours": 0.29, "longest_run": "Our DFT code, PBE+D3 single point (28 atoms, 24 k-points, spin-polarised): 59 s on 4 vCPUs (AMD EPYC)"}, {"method": "rev-vdW-DF2", "program": "VASP 6.6.1", "values": {"formation energy": -1.984}, "volume_above_measured_percent": -0.7}, {"method": "revPBE+D3", "program": "our DFT code", "values": {"formation energy": -1.889}, "volume_above_measured_percent": 6.0, "vCPU_hours": 0.4, "longest_run": "Our DFT code, revPBE+D3 single point (28 atoms, 24 k-points, spin-polarised): 65 s on 4 vCPUs (AMD EPYC)"}, {"method": "rVV10", "program": "VASP 6.6.1", "values": {"formation energy": -1.975}, "volume_above_measured_percent": -0.9}, {"method": "vdW-DF-cx", "program": "VASP 6.6.1", "values": {"formation energy": -1.986}, "volume_above_measured_percent": -1.0}, {"method": "vdW-DF2", "program": "VASP 6.6.1", "values": {"formation energy": -1.938}, "volume_above_measured_percent": 6.0}, {"method": "vdW-DF3-opt2", "program": "VASP 6.6.1", "values": {"formation energy": -2.016}, "volume_above_measured_percent": -2.1}, {"method": "BEEF-vdW, with its ensemble's spread", "program": "VASP 6.6.1", "relaxed_again_from": "r²SCAN", "uncertainty_of_the_calculation": {"formation energy": 0.15}, "values": {"formation energy": -1.895}}], "meta-GGAs": [{"method": "LAK", "program": "VASP 6.6.1", "values": {"formation energy": -2.075}, "volume_above_measured_percent": -0.1}, {"method": "MS2", "program": "VASP 6.6.1", "values": {"formation energy": -1.932}, "volume_above_measured_percent": 1.4}, {"method": "revTPSS", "program": "VASP 6.6.1", "notes": ["In our tests this functional took one or more elements, which it isn't run on, to energies that seem too low by over 0.1 eV per atom. A compound could do the same."], "values": {"formation energy": -1.866}, "volume_above_measured_percent": 3.5}, {"method": "r²SCAN", "program": "our DFT code", "values": {"formation energy": -2.043, "cohesive energy": 4.28}, "volume_above_measured_percent": 0.8, "vCPU_hours": 0.4, "longest_run": "Our DFT code, r²SCAN single point (28 atoms, 24 k-points, spin-polarised): 94 s on 4 vCPUs (AMD EPYC)"}, {"method": "r²SCAN", "program": "VASP 6.6.1", "values": {"formation energy": -2.042, "cohesive energy": 4.26}, "volume_above_measured_percent": 0.7}, {"method": "r²SCAN", "program": "ABINIT 10.8.3", "notes": ["With this program's PAW files, the formation energies of some oxides, nitrides and fluorides lay 0.04 to 0.07 eV per atom from another program's in tests."], "values": {"formation energy": -2.016}, "volume_above_measured_percent": 1.2}, {"method": "r²SCAN+D3", "program": "our DFT code", "values": {"formation energy": -2.087}, "volume_above_measured_percent": -1.3, "vCPU_hours": 0.46, "longest_run": "Our DFT code, r²SCAN+D3 single point (28 atoms, 24 k-points, spin-polarised): 89 s on 4 vCPUs (AMD EPYC)"}, {"method": "r²SCAN+D4", "program": "our DFT code", "values": {"formation energy": -2.073}, "volume_above_measured_percent": -0.7, "vCPU_hours": 0.46, "longest_run": "Our DFT code, r²SCAN+D4 single point (28 atoms, 24 k-points, spin-polarised): 90 s on 4 vCPUs (AMD EPYC)"}, {"method": "r²SCAN+rVV10", "program": "our DFT code", "values": {"formation energy": -2.108, "cohesive energy": 4.4}, "volume_above_measured_percent": -2.7, "vCPU_hours": 0.48, "longest_run": "Our DFT code, r²SCAN+rVV10 relaxation (28 atoms, 24 k-points, 6 steps): 53 s on 16 vCPUs (AMD EPYC)"}, {"method": "SCAN", "program": "VASP 6.6.1", "values": {"formation energy": -2.08}, "volume_above_measured_percent": -0.6}], "hybrid functionals": [{"method": "B3LYP", "program": "our DFT code", "values": {"formation energy": -1.927}, "volume_above_measured_percent": 7.8, "vCPU_hours": 2.2, "longest_run": "Our DFT code, B3LYP relaxation (28 atoms, 8 k-points, 7 steps): 4.8 min on 16 vCPUs (AMD EPYC)"}, {"method": "HSE06", "program": "our DFT code", "values": {"formation energy": -1.932}, "volume_above_measured_percent": 3.8, "vCPU_hours": 2.8, "longest_run": "Our DFT code, HSE06 relaxation (28 atoms, 8 k-points, 6 steps): 5.5 min on 16 vCPUs (AMD EPYC)"}, {"method": "HSE06", "program": "VASP 6.6.1", "values": {"formation energy": -1.939}, "volume_above_measured_percent": 3.4}, {"method": "HSE06+D3", "program": "our DFT code", "values": {"formation energy": -2.061}, "volume_above_measured_percent": -2.6, "vCPU_hours": 1.9, "longest_run": "Our DFT code, HSE06+D3 relaxation (28 atoms, 8 k-points, 6 steps): 4.1 min on 16 vCPUs (AMD EPYC)"}, {"method": "HSEsol", "program": "our DFT code", "values": {"formation energy": -2.022}, "volume_above_measured_percent": -2.2, "vCPU_hours": 1.6, "longest_run": "Our DFT code, HSEsol relaxation (28 atoms, 8 k-points, 5 steps): 3.4 min on 16 vCPUs (AMD EPYC)"}, {"method": "PBE0", "program": "our DFT code", "values": {"formation energy": -1.945}, "volume_above_measured_percent": 3.6, "vCPU_hours": 1.9, "longest_run": "Our DFT code, PBE0 relaxation (28 atoms, 8 k-points, 6 steps): 4.1 min on 16 vCPUs (AMD EPYC)"}, {"method": "r²SCAN0", "program": "our DFT code", "values": {"formation energy": -2.066}, "volume_above_measured_percent": -0.4, "vCPU_hours": 1.8, "longest_run": "Our DFT code, r²SCAN0 relaxation (28 atoms, 8 k-points, 6 steps): 3.5 min on 16 vCPUs (AMD EPYC)"}, {"method": "r²SCANh", "program": "our DFT code", "values": {"formation energy": -2.053}, "volume_above_measured_percent": 0.3, "vCPU_hours": 1.8, "longest_run": "Our DFT code, r²SCANh relaxation (28 atoms, 8 k-points, 5 steps): 3.6 min on 16 vCPUs (AMD EPYC)"}], "quantum Monte Carlo and coupled clusters": [{"method": "diffusion Monte Carlo", "program": "QMCPACK 4.4.0; Quantum ESPRESSO 7.5", "structure_from": "r²SCAN", "uncertainty_of_the_calculation": {"cohesive energy": 0.07}, "values": {"cohesive energy": 4.24}}]}, "without_a_value": [{"methods": ["AM05 in VASP"], "why": "It ran, and gave no value of this that we count. Its report says: Elemental S couldn't be calculated in AM05, so there is no formation energy."}, {"methods": ["r²SCAN-L in VASP"], "why": "Our set-up doesn't run it."}, {"methods": ["OFR2 in VASP"], "why": "Our set-up doesn't run it."}, {"methods": ["AFQMC on cohesion, on r²SCAN in our DFT code"], "why": "Our set-up doesn't run it: Its cell has over 96 electrons to be walked, which is too many for the memory that a run is given here, in the larger basis that a cohesive energy needs."}, {"methods": ["the RPA on formation and cohesion, on r²SCAN in our DFT code"], "why": "Our set-up doesn't run it: For the cell of this crystal, with 28 atoms in 568 Å³, one of the RPA's runs could outlast the 20 hours on 32 vCPUs that a run is given here. The time also goes by a cell's electrons and its symmetry."}]}